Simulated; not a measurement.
{"step": "MoH(CO)2* → MoH(CO)* + CO*", "face": "Mo(110)", "about": "Part of a network of reactions for the thermal atomic layer deposition of Mo on itself. The slab was cut from the crystal at rev-vdW-DF2's lattice (a = 3.149 Å), and is 6.7 Å thick, with its lowest 50% of atoms held. In rev-vdW-DF2's tests of this slab with Cl, CO and an adatom, a finer k-mesh than the energies' moved an energy of adsorption by up to 0.03 eV (1.5%), a wider cell (where the site was the same) by 0.02 eV (0.8%), and more held layers by 0.02 eV (0.9%), where the percentages are of those energies' mean size. ", "method": "Plane-wave PAW DFT in our DFT code. rev-vdW-DF2 made the structures and vibrations, from starts that learned potentials proposed, and r²SCAN+rVV10, optB88-vdW and RPBE are single points on those structures. optB88-vdW is close kin to rev-vdW-DF2, so their agreement shows little, and RPBE has no dispersion, so it binds large fragments too weakly. A star marks what is adsorbed. Each fragment is alone in its cell on a clean face, where a film that grows is crowded and rough. Energies are electronic, with no zero-point energy unless they say so. The slab is Mo64, with its lowest 32 atoms held, in a cell of 1.12 nm² by 22.5 Å, with a dipole correction. Its k-mesh is 2×2 shifted for structures and 3×3 for energies, which are extrapolated from a Gaussian smearing of 0.2 eV. Each energy had a search for lower electronic states. rev-vdW-DF2's also tested for a magnet, and the other methods have spin only where it found one. Wavenumbers are with the slab held still, so by the reduced mass the stretch of a bond to one of its atoms is too low, by up to about half where that atom is much the lighter. Reactants and products are each at their lowest found, and apart, from runs that aren't among those timed here. Atoms count as bonded within 1.22 times the sum of their covalent radii plus 0.1 Å, and hollows of different stacking aren't told apart.", "search": "The learned potential PET-MAD began 18 scans and 40 guesses with the bonds half made, and refined the lowest, which it also tried at 24 other places. Another learned potential climbed from 32 copies of the lowest tops. DFT tried 2 of the lowest paths, and a lower one may exist. Moves between sites and conformers are taken to be faster than the step. One calculator jumped between all these structures, which is the likely cause of any warning on its trajectory's energy.", "known_errors": ["Against 15 barriers of small molecules on Ru, Rh, Ir and NiAl, derived from measurements (three are those of functionals that match molecular beams, one of them RPBE), the mean absolute error was 0.41 eV (46% of the mean size) in rev-vdW-DF2, 0.50 (55%) in r²SCAN+rVV10, 0.35 (39%) in optB88-vdW and 0.16 (18%) in RPBE. On average rev-vdW-DF2 put the 7 from the gas 0.56 eV (77%) too low, the 5 splittings on the surface 0.29 eV (31%) too low and the 3 recombinations 0.28 eV (22%) too high. In rev-vdW-DF2, 29 differences between them of over 0.2 eV (0.87 on average) were 58% off, and 86% had the right sign. So rev-vdW-DF2 missed our pass mark (0.2 eV and 25%, with differences under 50% off and 85% right in sign). RPBE met it. Trends between faces are barely tested. No measured case had a halogen, a precursor or a large ligand, or was on Mo or a silicide.", "In all 26 whole reactions that were checked against tabulated enthalpies (of metal halides, carbonyls and RuO₄), all four methods put the way from the gaseous precursor to the film too far uphill, by a mean 1.6 to 1.9 eV a molecule (47% to 57% of the mean size). Their spread doesn't show this error, and how it's shared among the steps is unknown.", "A random 162 steps were searched again on PET-MAD alone, about three times as hard and from another seed. In rev-vdW-DF2 its top was over 0.1 eV lower (about 14% of a typical barrier) in 24, and that much higher in 11. Only 10 of the lower ones were converged saddles that lead to the products, and those were at most 0.5 eV lower.", "As a test of the program alone, VASP made r²SCAN+rVV10 single points on the same structures for 1099 steps of smaller fragments without spin. Its barriers differed from our DFT code's by a mean 0.004 eV (0.6% of their mean size), and by at most 0.03."], "outcome": "The top is a saddle that was converged on DFT's forces, with a negative curvature along its mode. DFT relaxations from its two sides gave the structures before and after it. Those could stop at 0.05 eV/Å, so either may be a shelf and no true minimum.", "top_above_the_reactants_eV": {"rev-vdW-DF2": 0.49, "r²SCAN+rVV10": 0.52, "optB88-vdW": 0.45, "RPBE": 0.44, "range": "0.08 eV, 17% of their mean size (0.07 eV without RPBE)"}, "reaction_energy_eV": {"rev-vdW-DF2": 0.36, "r²SCAN+rVV10": 0.37, "optB88-vdW": 0.3, "RPBE": 0.24, "range": "0.13 eV, 41% of their mean size (0.07 eV without RPBE)", "signs": "agree"}, "rates": {"about": "By transition-state theory, at kT/h over the highest in free energy of the top and the two sides, with no tunnelling, diffusion or count of equivalent paths. Where two fragments meet, a constant is per site, and is to be multiplied by both coverages. The adsorbate's atoms vibrate harmonically on a rigid slab, with imaginary modes and those under 50 cm⁻¹ raised to that, which understates the entropy of what is loosely bound.", "°C": [200, 300, 400], "forward": {"rev-vdW-DF2_zero_point_change_to_the_top_eV": -0.01, "rev-vdW-DF2_prefactor_over_the_top_at_300_°C_per_s": "1.1e+13", "log10_rate_constant_per_s": {"rev-vdW-DF2": [7.9, 8.8, 9.5], "r²SCAN+rVV10": [7.6, 8.6, 9.3], "optB88-vdW": [8.2, 9.1, 9.7], "RPBE": [8.4, 9.3, 9.9], "range": [0.8, 0.7, 0.6], "range_without_RPBE": [0.6, 0.5, 0.4]}}, "backward": {"rev-vdW-DF2_zero_point_change_to_the_top_eV": -0.01, "rev-vdW-DF2_prefactor_over_the_top_at_300_°C_per_s": "1.6e+12", "log10_rate_constant_per_s": {"rev-vdW-DF2": [10.9, 11.2, 11.3], "r²SCAN+rVV10": [10.7, 11.0, 11.2], "optB88-vdW": [10.7, 10.9, 11.1], "RPBE": [10.2, 10.6, 10.8], "range": [0.7, 0.6, 0.5], "range_without_RPBE": [0.2, 0.3, 0.2]}}}, "in_rev-vdW-DF2": {"apart": {"MoH(CO)2*": "Mo to 4 Mo; C to 3 Mo (×2); O to 1 Mo; H to 1 Mo", "MoH(CO)*": "Mo to 4 Mo; C to 3 Mo; H to 2 Mo", "CO*": "C to 2 Mo; O to 1 Mo"}, "along_the_path": {"before": {"eV_against_the_top_on_the_structures_mesh": -0.49, "parting_Mo1–C4_Å": 2.08, "bonded": "Mo to 4 Mo; C to 3 Mo (×2); O to 1 Mo; H to 1 Mo"}, "top": {"eV_against_the_top_on_the_structures_mesh": 0.0, "parting_Mo1–C4_Å": 2.98, "bonded": "Mo to 4 Mo; C to 3 Mo (×2); O to 1 Mo; H to 2 Mo"}, "after": {"eV_against_the_top_on_the_structures_mesh": -0.01, "parting_Mo1–C4_Å": 3.27, "bonded": "Mo to 4 Mo; C to 3 Mo (×2); O to 1 Mo; H to 2 Mo"}}, "at_the_top": {"bonds_to_the_slab_Å": {"Mo1–Mo(s)": [2.38, 2.55, 2.81, 3.07], "C2–Mo(s)": [2.1, 2.25, 2.47], "C4–Mo(s)": [1.99, 2.27, 2.6], "O5–Mo(s)": [2.34], "H6–Mo(s)": [1.92, 2.12]}, "own_bonds_Å": {"Mo1–C2": 2.31, "Mo1–O3": 2.07, "C2–O3": 1.3, "C4–O5": 1.24, "Mo1–H6": 1.95}, "bader_charge_e": -1.9, "bader_charges_e": {"Mo1": 0.59, "C2": -0.05, "O3": -1.07, "C4": 0.19, "O5": -1.11, "H6": -0.44}, "work_function_eV": {"clean": 4.84, "with_it": 4.87}, "d_band_centre_of_the_bonded_atoms_when_clean_eV": -0.21, "largest_move_of_a_slab_atom_Å": 0.18, "wavenumbers_cm-1": "69i 94 122 153 160 210 250 262 323 353 366 428 443 648 982 1213 1249 1499", "structure_Å": "Mo1 0.00 0.00 1.93; C2 -0.64 2.18 1.51; O3 -0.64 1.79 2.75; C4 2.91 -0.52 1.55; O5 3.58 0.21 2.29; H6 0.36 -1.88 1.54; Mo(s) -0.85 -1.55 0.09; Mo(s) -1.83 0.97 0.04; Mo(s) 1.95 -1.59 0.17; Mo(s) 0.99 1.05 0.04; Mo(s) 0.07 3.54 0.08; Mo(s) 4.68 -1.65 0.01; Mo(s) 3.71 1.02 0.10"}}, "run_times": ["a search for a fragment's poses with the learned potential PET-MAD (70 atoms): 444 s on 16 vCPUs (AMD EPYC).", "a search for a step's saddles with the learned potential PET-MAD (70 atoms): 1,237 s on 16 vCPUs (Intel Xeon).", "rev-vdW-DF2 search for a saddle and its ends in our DFT code, with the learned potential PET-MAD choosing the steps (70 atoms): 5,079 s on 16 vCPUs (Intel Xeon).", "rev-vdW-DF2 relaxation of a slab in our DFT code (64 atoms): 29 s on 16 vCPUs (AMD EPYC).", "rev-vdW-DF2 single point on a slab in our DFT code, with a search for lower electronic states, 3 runs (64 to 70 atoms): 19 to 256 s each on 16 vCPUs (AMD EPYC).", "r²SCAN+rVV10 single point on a slab in our DFT code, with a search for lower electronic states, 2 runs (64 to 70 atoms): 123 to 726 s each on 16 vCPUs (AMD EPYC, Intel Xeon).", "optB88-vdW single point on a slab in our DFT code, with a search for lower electronic states, 2 runs (64 to 70 atoms): 37 to 45 s each on 16 vCPUs (AMD EPYC).", "RPBE single point on a slab in our DFT code, with a search for lower electronic states, 2 runs (64 to 70 atoms): 32 to 50 s each on 16 vCPUs (AMD EPYC).", "searches for saddles and their ends with a learned potential, and not DFT (70 atoms): 19 s on one shared H100.", "rev-vdW-DF2 force constants of an adsorbate by finite differences in our DFT code (70 atoms): 1,370 s on 16 vCPUs (Intel Xeon)."]}